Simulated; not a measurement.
{"formula": "C32H26CuN8O10", "space_group": "P-1", "property": "refractive index and optical absorption", "method": {"name": "r²SCAN+rVV10 by independent particles, moved to HSE06's gap, without excitons, local fields, phonons or spin–orbit coupling", "program": "dft", "known_error": "We have no test on magnets, and in our tests on 54 other crystals with direct gaps over 1.2 eV, it missed the refractive index measured below the gap by 3% on average."}, "notes": ["In a magnet one shift for all transitions is crude, and those within an ion's own shell, which colour many such crystals, are missing. Local fields, which are strong in a molecule or a molecular ion, would lower the index most along its bonds, and can halve the birefringence, though they hardly changed a carbonate's.", "The onsets share the error of HSE06's gap. In our tests on nine magnetic oxides of copper, HSE06's gap was always wider than the measured one, by 1.4 eV on average.", "Coordinates of k are in the reciprocal axes of the conventional cell.", "The remaining notes are on the crystal's structure and ground state.", "r²SCAN binds monovalent Cu in oxides too weakly against divalent Cu and the metal, by about 0.1 eV for each Cu atom in our test against measurement. So it makes Cu₂O unstable against CuO and Cu, though the real one is stable.", "Without a U, the gap in r²SCAN+rVV10 of a compound with moments on an open d shell can be several times too narrow.", "r²SCAN+rVV10 can choose the wrong magnetic order, or give one to a crystal that really has none."], "caution": "The crystal's structure or ground state is in some doubt; see the notes after the results.", "structure": {"cell": {"a": 7.876, "b": 10.017, "c": 11.179, "alpha": 107.95, "beta": 107.53, "gamma": 101.92}, "sites": [["Cu", "1a", 0, 0, 0], ["C", "2i", 0.0258, 0.7416, 0.7874], ["C", "2i", 0.0847, 0.1425, 0.8221], ["C", "2i", 0.1374, 0.6608, 0.4648], ["C", "2i", 0.2192, 0.3068, 0.0304], ["C", "2i", 0.234, 0.3805, 0.9473], ["C", "2i", 0.2926, 0.1848, 0.5598], ["C", "2i", 0.258, 0.8193, 0.5362], ["C", "2i", 0.2936, 0.8664, 0.9593], ["C", "2i", 0.3181, 0.7465, 0.8755], ["C", "2i", 0.3131, 0.0551, 0.5713], ["C", "2i", 0.367, 0.8235, 0.2622], ["C", "2i", 0.421, 0.1714, 0.3049], ["C", "2i", 0.4482, 0.3126, 0.6407], ["C", "2i", 0.3846, 0.692, 0.2721], ["C", "2i", 0.44, 0.891, 0.6318], ["C", "2i", 0.4782, 0.0462, 0.6568], ["O", "2i", -0.0307, 0.6303, 0.3884], ["O", "2i", 0.1786, 0.9172, 0.4998], ["O", "2i", 0.2122, 0.5651, 0.4848], ["O", "2i", 0.2649, 0.087, 0.2184], ["O", "2i", 0.466, 0.3156, 0.3433], ["N", "2i", 0.1106, 0.8619, 0.9035], ["N", "2i", 0.1247, 0.1582, 0.9506], ["N", "2i", 0.1476, 0.6698, 0.7675], ["N", "2i", 0.1484, 0.2743, 0.8163], ["H", "2i", -0.006, 0.9601, 0.2662], ["H", "2i", 0.1114, 0.5658, 0.6921], ["H", "2i", 0.1178, 0.2946, 0.7286], ["H", "2i", 0.1198, 0.2961, 0.282], ["H", "2i", 0.1626, 0.188, 0.4935], ["H", "2i", 0.2715, 0.3484, 0.1403], ["H", "2i", 0.2379, 0.8265, 0.1947], ["H", "2i", 0.2967, 0.4962, 0.9697], ["H", "2i", 0.2647, 0.5907, 0.2121], ["H", "2i", 0.393, 0.9539, 0.0548], ["H", "2i", 0.4399, 0.4172, 0.6348], ["H", "2i", 0.4396, 0.7109, 0.8832], ["H", "2i", 0.3941, 0.6288, 0.579]], "relaxed_in": "r²SCAN+rVV10", "starting_structure": "a measured one from the Crystallography Open Database"}, "values": {"refractive_index_at_long_wavelengths": 1.73, "electronic_permittivity": 3.0, "refractive_index_at_589_nm": 1.77, "refractive_index_at_589_nm_by_polarisation": {"at 27° from c": 1.56, "at 40° from b": 1.81, "at 50° from b": 1.92}, "birefringence_at_long_wavelengths": 0.322, "birefringence_at_589_nm": 0.361, "abbe_number": 25, "onset_of_direct_absorption_at_1_per_μm_eV": 4.18, "onset_above_band_gap_eV": 0.42, "onset_of_direct_absorption_at_10_per_μm_eV": 4.46, "direct_absorption_at_589_nm_per_μm": 0, "efficiency_of_an_ideal_solar_cell_0.5_μm_thick_by_direct_absorption_percent": 0.0}, "ground_state": {"method": "r²SCAN+rVV10", "program": "dft", "energy_above_hull_meV_per_atom": 222, "magnetic_order": "ferromagnetic", "kind_of_order_is_decided_in_this_method": false}, "notes_on_the_results": {"notes": ["Every transition is moved up by 1.40 eV, which makes the least direct gap 3.80 eV, as in HSE06. The band gap in HSE06 is 3.76 eV, and without a phonon or the flip of a spin nothing is absorbed between the two.", "The transition across r²SCAN+rVV10's least direct gap, at the zone-boundary point k = (0, 0.5, 0), is weak: its Kane energy 2|p|²/m is 0.01 eV, as a mean over polarisations. The first transition at that point whose mean Kane energy is 1 eV or more lies 1.03 eV higher.", "Direct absorption that is under 1 per μm, but can still matter in a thick piece, begins at the least direct gap of 3.80 eV.", "Some polarisation reaches 1 per μm at 4.16 eV, and at 4.58 eV all of them do, a spread of 0.42 eV. The first polarisation lies at 51° from a and the last at 35° from a, 78° apart. In between, the strongest absorption falls back to 1.2 per μm, at 4.31 eV.", "Up to 11 eV, the mean ε₂, smoothed by 0.1 eV, has peaks of 3.0 at 4.8 eV, 1.4 at 5.2 eV, 4.2 at 6.9 eV and 2.6 at 7.8 eV.", "The remaining notes are on the crystal's structure and ground state.", "Its volume ends 5% smaller than in the measured structure from which it began. The calculation leaves out thermal and zero-point expansion.", "The magnetic order is undecided, since the lowest states are too close to rank with confidence. The spins lie 7.9 Å or more apart and hardly couple, so they would be paramagnetic at all but the lowest temperatures."]}, "run_times": {"this_property": ["HSE06 single point with band energies (77 atoms, 12 k-points, bands at 6 k-points, spin-polarised): 1.9 min on 32 vCPUs (Intel Xeon).", "r²SCAN+rVV10 single point with independent-particle optics (77 atoms, 72 k-points, 321 bands, k·p interpolation between the k-points, spin-polarised): 8.0 min on 16 vCPUs (Intel Xeon).", "r²SCAN+rVV10 single point with independent-particle optics (77 atoms, 72 k-points, 1 k-point for the optics, 99 empty bands, spin-polarised): 5.2 min on 16 vCPUs (Intel Xeon).", "Together these used 4.5 vCPU-hours."]}}